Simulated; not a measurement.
{"formula": "AlO(OH)", "space_group": "Pnma", "property": "relaxed structure and ground state", "method": {"name": "rVV10", "program": "VASP 6.6.1", "in_general": "The crystal is relaxed with density functional theory in VASP, a plane-wave PAW code, using rVV10, a nonlocal van der Waals functional, with spin. DFT starts from a learned potential's guess (PET-MAD or PET-OMat) where that lies near the starting structure, and from the starting structure too where the guess goes far. A few collinear magnetic orders are tried wherever a moment survives, and the relaxation keeps the starting symmetry unless such an order lowers it. All this is at 0 K, for perfectly ordered crystals, without zero-point energy, spin–orbit coupling or a Hubbard U. VASP gives the energies, forces and stresses, and our own optimiser moves the atoms and the cell, with the stress corrected for the finite cutoff."}, "values": {"volume_Å3_per_atom": 7.65, "density_g_per_cm3": 3.26, "formation_energy_eV_per_atom": -2.438, "band_gap_eV": 5.28, "least_direct_gap_eV": 5.28, "magnetic_order": "none"}, "structure": {"cell": {"a": 9.542, "b": 2.884, "c": 4.446}, "sites": [["Al", "4c", 0.1447, 0.25, 0.0478], ["O", "4c", 0.3018, 0.25, 0.7912], ["O", "4c", 0.446, 0.25, 0.3042], ["H", "4c", 0.412, 0.25, 0.0902]], "relaxed_in": "rVV10", "starting_structure": "a measured one from the Crystallography Open Database", "before_relaxation": {"space_group": "Pnma", "cell": {"a": 9.425, "b": 2.845, "c": 4.401}, "sites": [["Al", "4c", 0.1446, 0.25, 0.0448], ["O", "4c", 0.3012, 0.25, 0.7877], ["O", "4c", 0.4465, 0.25, 0.303], ["H", "4c", 0.4124, 0.25, 0.0905]]}}, "measured": ["Measured at an unlisted temperature: a = 9.425 Å, b = 2.845 Å and c = 4.401 Å (Hill, Physics and Chemistry of Minerals, 1979; COD 9005758). The relaxed volume is 3.7% larger. In the measured cell, the relaxed fractional coordinates put every atom within 0.02 Å of its measured place."], "notes_on_the_results": {"notes": ["Relaxed AlO(OH): space group Pnma, 16 atoms in the primitive cell, 7.65 Å³ per atom, 3.26 g/cm³", "Neighbours: Al has 6 O at 1.87 to 2.01 Å [AlO₆ octahedron, angles 77 to 101°]. O1 has 1 H at 1.70 Å on another atom and 3 Al (2 at 1.87 and 1 at 1.88 Å). O2 has 1 H at 1.01 Å and 3 Al (2 at 2.00 and 1 at 2.01 Å). H has 1 O at 1.01 Å, and faces 1 O at 1.70 Å (O–H···O 160°). The shortest Al–Al distance is 2.88 Å.", "Formation energy: −2.438 eV per atom, from fcc Al (space group Fm-3m), O₂ molecules and H₂ molecules.", "Magnetism: no moments survive from a start with parallel spins.", "Band gap (rVV10): 5.28 eV, direct, at Γ."]}, "run_times": {"this_calculation": ["VASP, rVV10 single point, 2 runs (16 atoms): 38 s (160 k-points) and 71 s (48 k-points, spin-polarised, light settings) on 32 vCPUs (AMD EPYC).", "The learned potential PET-OMat, finite-difference Hessian to precondition DFT's relaxation, 2 runs (16 atoms): 10 s each on 4 vCPUs (AMD EPYC).", "VASP, rVV10 relaxation, 2 runs (16 atoms, 3 steps): 62 s (48 k-points) and 88 s (160 k-points) on 32 vCPUs (AMD EPYC).", "VASP, rVV10 single point with band energies (16 atoms, 80 k-points, bands at 122 k-points): 47 s on 32 vCPUs (Intel Xeon).", "Together these used 2.7 vCPU-hours."]}}